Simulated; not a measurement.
{"formula": "Li2SiO3", "space_group": "Cmc2_1", "property": "relaxed structure and ground state", "method": {"name": "PBE+D3", "program": "dft", "in_general": "The crystal is relaxed with density functional theory in a plane-wave PAW code, using PBE+D3, with spin. That is PBE, a GGA functional, with the D3(BJ) correction for dispersion forces. DFT starts from a learned potential's guess (PET-MAD or PET-OMat) where that lies near the starting structure, and from the starting structure too where the guess goes far. A few collinear magnetic orders are tried wherever a moment survives, and the relaxation keeps the starting symmetry unless such an order lowers it. All this is at 0 K, for perfectly ordered crystals, without zero-point energy, spin–orbit coupling or a Hubbard U."}, "values": {"volume_Å3_per_atom": 9.7, "density_g_per_cm3": 2.57, "formation_energy_eV_per_atom": -2.617, "band_gap_eV": 5.36, "least_direct_gap_eV": 5.66, "magnetic_order": "none"}, "structure": {"cell": {"a": 9.327, "b": 5.349, "c": 4.667}, "sites": [["Li", "8b", 0.1737, 0.1571, 0], ["Si", "4a", 0, 0.327, 0.4959], ["O", "4a", 0, 0.381, 0.8535], ["O", "8b", 0.1465, 0.1886, 0.4116]], "relaxed_in": "PBE+D3", "starting_structure": "a measured one from the Crystallography Open Database", "before_relaxation": {"space_group": "Cmc2_1", "cell": {"a": 9.394, "b": 5.404, "c": 4.649}, "sites": [["Li", "8b", 0.1737, 0.1551, 0], ["Si", "4a", 0, 0.3297, 0.4936], ["O", "4a", 0, 0.3857, 0.8485], ["O", "8b", 0.1446, 0.1923, 0.4132]]}}, "measured": ["Measured at 298 K: a = 9.394 Å, b = 5.404 Å and c = 4.649 Å (Arima et al., Journal of the Ceramic Society of Japan, 2023; COD 1572506). The relaxed volume is 1.3% smaller. In the measured cell, the relaxed fractional coordinates put every atom within 0.04 Å of its measured place."], "notes_on_the_results": {"notes": ["Relaxed Li₂SiO₃: space group Cmc2_1, 12 atoms in the primitive cell, 9.70 Å³ per atom, 2.57 g/cm³", "Neighbours: Li has 4 O (2 at 1.91, 1 at 1.94 and 1 at 2.13 Å) [LiO₄ tetrahedron, uneven bonds, angles 100 to 119°; 1 more O at 2.76 Å]. Si has 4 O (2 at 1.60, 1 at 1.69 and 1 at 1.70 Å) [SiO₄ tetrahedron, angles 103 to 117°]. O1 has 2 Si at 1.69 and 1.70 Å (123° apart) and 2 Li at 2.13 Å. O2 has 1 Si at 1.60 Å and 3 Li (2 at 1.91 and 1 at 1.94 Å). The shortest Li–Li distance is 2.88 Å, Li–Si 2.97 Å and Si–Si 2.98 Å.", "Formation energy: −2.617 eV per atom, from bcc Li (space group Im-3m), Si (space group Fd-3m) and O₂ molecules.", "Magnetism: no moments survive from a start with parallel spins.", "Band gap (PBE+D3): 5.36 eV, indirect, from the zone-boundary point k = (0, 0, 0.5) to Γ. The least direct gap is 5.66 eV, at Γ. Here k is in the reciprocal axes of the conventional cell."]}, "run_times": {"this_calculation": ["PBE+D3 single point, 2 runs (12 atoms): 7 s (336 k-points) and 18 s (96 k-points, spin-polarised) on 4 vCPUs (AMD EPYC).", "PBE+D3 relaxation (12 atoms, 96 k-points, 7 steps): 38 s on 4 vCPUs (AMD EPYC).", "PBE+D3 single point with band energies, 3 runs (12 atoms, 96 k-points): from 4 s (bands at 7 k-points) to 14 s (bands at 115 k-points) on 4 vCPUs (AMD EPYC), summing to 25 s.", "s-dftd3, D3 dispersion energies at several volumes (12 atoms): 1 s on 4 vCPUs (AMD EPYC).", "Together these used 5.9 vCPU-minutes."]}}